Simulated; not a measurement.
{"formula": "Y8AgGe3Te4", "space_group": "R-3m", "property": "Bader charges", "method": {"name": "r²SCAN+rVV10, with Bader's analysis of the density", "program": "our DFT code", "known_error": "In our tests on over 100 crystals, our DFT code's and VASP's mean charges of an element differed by 0.01 e in the median, and by about 0.3 e at most, in perchlorates, where our DFT code's match a calculation with all the electrons."}, "notes": ["A Bader charge is not an oxidation state: in a salt it's usually smaller, and in an alloy it also counts how the atoms share the space.", "Our own script averages the atoms' charges, and gives any maximum of the density on a bond between two like atoms of a non-metal or metalloid to those atoms.", "Electrons between the atoms, as in an electride, count as an atom's unless the density has a maximum there.", "The values leave out spin–orbit coupling."], "structure": {"cell": {"a": 8.457, "c": 21.229}, "sites": [["Y", "6c", 0, 0, 0.2606], ["Y", "18h", 0.1617, 0.8383, 0.5912], ["Ag", "3a", 0, 0, 0], ["Ge", "9e", 0.5, 0, 0], ["Te", "3b", 0, 0, 0.5], ["Te", "9d", 0.5, 0, 0.5]], "relaxed_in": "r²SCAN+rVV10", "starting_structure": "a calculated one from the Alexandria database"}, "values": {"mean_charges_e": {"Y": 1.71, "Ag": -1.53, "Ge": -2.13, "Te": -1.44}, "mean_basin_volumes_Å3": {"Y": 16.8, "Ag": 34.5, "Ge": 35.9, "Te": 40.5}}, "ground_state": {"method": "r²SCAN+rVV10", "program": "our DFT code", "energy_above_hull_meV_per_atom": 57, "magnetic_order": "none"}, "run_times": {"this_property": ["Our DFT code, r²SCAN+rVV10 single point with Bader charges (16 atoms, 8×8×8 k-mesh): 49 s on 16 vCPUs (Intel Xeon)."]}}